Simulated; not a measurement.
{"formula": "BaAg2F4", "space_group": "I4_1/a", "property": "effective masses", "method": {"name": "r²SCAN without spin–orbit coupling or phonons, as the bare bands' conductivity masses, averaged over each edge's carriers at 300 K", "program": "The DFT code and BoltzTraP2 26.3.1", "known_error": "We have no test on bands as narrow as its holes', whose masses depend strongly on the functional, and whose real carriers often hop as small polarons, while in our tests the electrons' masses of 12 semiconductors were 8% off HSE06's."}, "notes": ["A carrier's mass is the harmonic mean over directions.", "The distance to the next band is the least at one k-point, among the states within 0.1 eV of the edge.", "Spin–orbit coupling splits a degenerate valence top, and can make the holes' density-of-states mass lighter.", "The remaining notes are on the crystal's structure and ground state.", "r²SCAN puts Cu's and Ag's filled d levels too high, so such a compound's gap is typically 1 to 2 eV too narrow, and can close."], "structure": {"origin_choice": 2, "cell": {"a": 6.485, "c": 11.709}, "sites": [["Ag", "8c", 0, 0, 0], ["Ba", "4b", 0, 0.25, 0.625], ["F", "16f", 0.1575, 0.0581, 0.8067]], "relaxed_in": "r²SCAN", "starting_structure": "a calculated one from the Alexandria database"}, "values": {"electron_mass_mₑ": 0.71, "electron_masses_by_direction_mₑ": {"in the ab plane": 0.7, "along c": 0.75}, "electron_density_of_states_mass_mₑ": 0.7, "effective_density_of_conduction_states_at_300_K_per_cm3": 1.5e+19, "conduction_bottom_at": "Γ", "distance_to_the_next_conduction_band_eV": 2.55, "hole_mass_mₑ": 9.6, "hole_masses_by_direction_mₑ": {"in the ab plane": 7.4, "along c": 24}, "hole_density_of_states_mass_mₑ": 13, "effective_density_of_valence_states_at_300_K_per_cm3": 1.2e+21, "valence_top_at": "Γ", "distance_to_the_next_valence_band_eV": 0.0}, "ground_state": {"method": "r²SCAN", "program": "dft", "energy_above_hull_meV_per_atom": 46, "magnetic_order": "none"}, "notes_on_the_results": {"notes": ["Two bands meet at the valence top."]}, "run_times": {"this_property": ["r²SCAN single point with band energies (14 atoms, 36 k-points, bands at 39 k-points): 20 s on 4 vCPUs (AMD EPYC).", "r²SCAN single point with band energies, 4 runs (14 atoms, 36 k-points): from 11 s (bands at 75 k-points) to 18 s (bands at 320 k-points) on 16 vCPUs (AMD EPYC), summing to 55 s.", "BoltzTraP2, band interpolation and Boltzmann transport (14 atoms, 5 bands, 229 irreducible k-points): 5 s on 4 vCPUs (AMD EPYC).", "Together these used 16 vCPU-minutes."]}}